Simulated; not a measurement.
{"formula": "Cu3Mg(OH)6Cl2", "space_group": "P-3m1", "property": "sound speeds, the Debye temperature, and rough estimates of the thermal conductivity", "method": {"name": "Christoffel's equation for sound, starting from the crystal as relaxed in rVV10", "program": "VASP 6.6.1", "run_in": "rVV10", "by_quantity": ["Debye temperature, longitudinal speed of sound, transverse speed of sound: rVV10, from the elastic constants"], "in_general": "The elastic constants, from strained cells in the ground state's own method, give the speeds and the Debye temperature. Cahill's model gives the conductivity of a glass, and Slack's formula a rough one for the crystal, with no scattering calculated and the anharmonicity guessed from Poisson's ratio. In our test on 51 measured crystals, with r²SCAN's elastic constants, Slack's was typically off by a factor of 2.6, either way. The ground state's own program gives the stresses. Our own scripts fit the elastic constants to them, and apply the published formulas."}, "structure": {"cell": {"a": 6.313, "c": 5.757}, "sites": [["Cu", "3e", 0.5, 0, 0], ["Mg", "1a", 0, 0, 0], ["O", "6i", 0.1746, 0.8254, 0.1589], ["H", "6i", 0.1999, 0.8001, 0.3234], ["Cl", "2d", "1/3", "2/3", 0.6196]], "relaxed_in": "rVV10", "starting_structure": "a measured one from the Crystallography Open Database"}, "values": {"longitudinal_sound_speed_of_a_polycrystal_in_km/s": 5.03, "shear_sound_speed_of_a_polycrystal_in_km/s": 2.8, "Debye_mean_of_the_sound_speeds_in_km/s": 3.09, "highest_sound_speed_in_any_direction_in_km/s": 5.61, "lowest_sound_speed_in_any_direction_in_km/s": 2.46, "acoustic_impedance_of_a_polycrystal_in_MRayl": 16.3, "Debye_temperature_from_the_elastic_constants_in_K": 413, "least_lattice_thermal_conductivity_at_300_K_by_Cahill's_model_in_W/(m_K)": 1.05, "lattice_thermal_conductivity_at_300_K_by_Slack's_formula_in_W/(m_K)": 2.0}, "notes_on_the_results": {"notes": ["Sound, from the elastic constants by VASP's rVV10: in a polycrystal 5.03 km/s lengthwise and 2.80 in shear, from a bulk modulus of 48.0 GPa, a shear modulus of 25.4 GPa and a density of 3.24 g/cm³. Its acoustic impedance is 16.3 MRayl.", "The three waves' speeds in km/s are 5.61, 3.16 and 2.46 along a; 4.45, 2.46 and 2.46 along c. Over all directions they range from 2.46 to 5.61.", "Debye temperature: 413 K, from a mean speed of 3.09 km/s, which is over the single crystal's directions and weights the slowest waves most.", "Cahill's model gives 1.05 W/(m K) at 300 K for the conductivity that its lattice would have as a glass, which is roughly the least that it could have.", "Slack's formula gives 2 W/(m K) at 300 K, for 18 atoms in the primitive cell and a Grüneisen parameter of 1.63, which is only guessed from Poisson's ratio, 0.27. No scattering of phonons was calculated."], "on_the_method": {"caveats": ["Its ground state is ferrimagnetic by opposed spins, unequal in size or number, on sites that are all alike in the starting structure."]}}, "run_times": {"this_calculation": ["The learned potential PET-OMat, finite-difference Hessian to precondition DFT's relaxation, 9 runs (18 atoms): 11 to 13 s each on 4 vCPUs (AMD EPYC), summing to 1.8 min.", "VASP, rVV10 relaxation in a fixed cell for the elastic constants, 9 runs (18 atoms, 256 k-points, spin-polarised): from 6.6 min (2 steps) to 25 min (4 steps) on 32 vCPUs, summing to 2.4 h.", "Together these used 76 vCPU-hours."]}}